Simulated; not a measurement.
{"formula": "BaTm2ZnO5", "space_group": "Pnma", "property": "large polarons", "method": {"name": "r²SCAN, by Fröhlich's model and Feynman's solution of it, from the band masses, the Born charges and the vibrations at Γ", "program": "our DFT code", "known_error": "In our tests on six simple semiconductors and halides, the electrons' coupling lay within 20% of the value that follows from measurements in five (listed by Devreese, arXiv:cond-mat/0004497) and was half of it in CuCl (whose measured phonon we took from memory), and holes, edges of d or f bands and compounds of Pb, Bi or Po weren't tested; none of those tests used our PAW files with 4f in the core."}, "notes": ["With 4f held in the core, the band edges are those of the other electrons, and the real crystal may have a 4f level between them.", "Masses are in electron masses, at the polar phonons' energy from each band edge, and α is the Fröhlich coupling. The model leaves out short-range forces, which can trap a carrier whatever its α.", "The remaining notes are on the crystal's structure and ground state.", "Tm is calculated as trivalent, with its 4f electrons held in the core, so their moment and levels are left out. Its PAW file is pslibrary's, regenerated with an added f projector that was set by agreement with VASP.", "Tm's empty 4f level may really lie below the conduction band, and narrow the gap.", "The gap in r²SCAN is usually too narrow, unless a real 4f level lies inside it."], "structure": {"cell": {"a": 12.168, "b": 5.64, "c": 6.968}, "sites": [["Ba", "4c", 0.1008, 0.25, 0.0781], ["Tm", "4c", 0.2079, 0.25, 0.6213], ["Tm", "4c", 0.4256, 0.25, 0.9012], ["Zn", "4c", 0.349, 0.25, 0.3092], ["O", "4c", 0.3979, 0.25, 0.5787], ["O", "8d", 0.0659, 0.5006, 0.6639], ["O", "8d", 0.2246, 0.5004, 0.3617]], "relaxed_in": "r²SCAN", "starting_structure": "a measured one from the Crystallography Open Database"}, "values": {"electron_frohlich_coupling": 2.44, "electron_polaron_binding_meV": 155, "electron_polaron_mass_m_e": 1.4, "hole_frohlich_coupling": 3.24, "hole_polaron_binding_meV": 206, "hole_polaron_mass_m_e": 2.7, "mean_longitudinal_polar_phonon_meV": 61}, "ground_state": {"method": "r²SCAN", "program": "our DFT code", "energy_above_hull_meV_per_atom": 3, "magnetic_order_without_4f_moments": "none"}, "notes_on_the_results": {"notes": ["ε∞ is 4.18 and ε₀ is 18.1, and 1/ε∞ − 1/ε₀, as a mean over directions, is 0.184. The longitudinal polar modes that screen most lie between 54 and 75 meV.", "Electrons, at Γ: the conductivity mass is 0.85, and α uses ⟨√m⟩² = 0.77. Summed over the polar modes, α is 2.44, and with a mean phonon of 61 meV the length √(ħ/2mω) is 9.0 Å. The polaron is bound by 155 meV, and its mass is 1.4.", "Holes, at Γ: the conductivity mass is 1.1, and α uses ⟨√m⟩² = 1.3. Summed over the polar modes, α is 3.24, and with a mean phonon of 61 meV the length √(ħ/2mω) is 6.8 Å. The polaron is bound by 206 meV, and its mass is 2.7. With the band's anisotropy, the coupling adds to the polaron's mass, to first order, as α = 4.22 would in a round band. By direction and band, the masses run from about 0.56 to 10 or more, so one mass stands for them only roughly.", "Each band within 0.12 eV of an edge is calculated out to 0.4 Å⁻¹ from it, and interpolated smoothly between the calculated directions. The conductivity mass is from the carriers' mean squared speed in those bands, by Boltzmann's weights. Their kT is set to two fifths of the phonons' energy, so that a parabolic band's current would be carried at that energy.", "For the coupling and the range of masses, a band is taken as a parabola in each direction, which understates α and the polaron's mass where it flattens further out. Where it doesn't reach the phonons' energy, the parabola is fitted where it comes nearest to that, and is rough. In the coupling, a split-off band counts by its Boltzmann factor at 300 K, or is left out if it's over 0.04 eV away and flat in some direction. A polaron's mass is the conductivity mass times the factor that Feynman's whole solution gives for the ellipsoid that best fits its band."]}, "run_times": {"this_property": ["Our DFT code, r²SCAN DFPT Γ-point phonons, permittivity and Born charges with their ground state (36 atoms, 24 k-points, 96-point k-mesh for the field's response in a reduced basis): 28 min on 16 vCPUs (Intel Xeon).", "Our DFT code, r²SCAN single point with band energies (36 atoms, 24 k-points, bands at 56 k-points): 38 s on 16 vCPUs (Intel Xeon).", "Our DFT code, r²SCAN single point with band energies (36 atoms, 24 k-points, bands at 169 k-points): 80 s on 16 vCPUs (Intel Xeon).", "Together these used 8.0 vCPU-hours."]}}